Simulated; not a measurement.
{"formula": "Sn2TaNbSe4", "space_group": "P-6m2", "property": "orbital make-up of the electronic states", "method": {"name": "r²SCAN, with Löwdin's projections of the states", "program": "our DFT code", "known_error": "In our tests on 61 crystals, our DFT code and VASP agreed within 0.05 eV on a centre and 1 point on a share nine times in ten, but another choice of orbitals often changes a share by 10 to 60% of itself, and typically moves a centre by 0.1 eV, or by 0.3 for an early metal's d and 0.7 for a metal's p."}, "notes": ["Our DFT code projects the states on free atoms' orbitals, made orthogonal by Löwdin's method, and our own script averages over energy, so counts and shares are approximate.", "A shell's centre is the mean energy of the middle 80% of its filled states, over all its element's atoms, and its marks are the means around their 10% and 90% points. Its count includes its share of the bonds, so a formally empty shell has one too.", "Energies are from the Fermi level, and states are counted down to −17 eV. A shell may have gaps between its marks, so its centre is a mean and needn't be a level. Weight in a distant band can pull a mark far out, and the centre too.", "Densities of states are of both spins, and are converged to about 5%, except beside narrow peaks and in dips. Those at the Fermi level are averaged over about 0.1 eV, so beside a steep edge they take in its tail.", "The rest of the states lies in shells that aren't named, such as most elements' outer s, or in no orbital, as between the atoms. Most metals' empty p shells aren't projected on, so their neighbours' counts and shares take in part of that weight.", "These states are calculated without spin–orbit coupling, which would split Se 4p, Sn 5p and Ta 5d."], "structure": {"cell": {"a": 3.448, "c": 18.4}, "sites": [["Sn", "2g", 0, 0, 0.2515], ["Ta", "1c", "1/3", "2/3", 0], ["Nb", "1f", "2/3", "1/3", 0.5], ["Se", "2g", 0, 0, 0.0899], ["Se", "2g", 0, 0, 0.4098]], "relaxed_in": "r²SCAN", "starting_structure": "a calculated one from the Open Quantum Materials Database"}, "values": {"filled_shells": {"Sn 5s": {"electrons_per_atom": 1.8, "centre_eV": -6.55, "lower_mark_eV": -9.0, "upper_mark_eV": -1.9}, "Sn 5p": {"electrons_per_atom": 2.1, "centre_eV": -3.14, "lower_mark_eV": null, "upper_mark_eV": -0.6}, "Ta 5d": {"electrons_per_atom": 4.0, "centre_eV": -2.86, "lower_mark_eV": null, "upper_mark_eV": -0.3}, "Nb 4d": {"electrons_per_atom": 4.3, "centre_eV": -2.72, "lower_mark_eV": null, "upper_mark_eV": -0.4}, "Se 4p": {"electrons_per_atom": 4.4, "centre_eV": -3.68, "lower_mark_eV": -5.9, "upper_mark_eV": -1.8}}, "states_at_the_fermi_level_per_eV_per_atom": 0.3, "mean_states_per_eV_per_atom_in_ranges_from_the_fermi_level": {"−1.5 to 0 eV": 0.41, "−0.3 to 0 eV": 0.48, "0 to 0.3 eV": 0.25, "0 to 1.5 eV": 0.24}, "shares_at_the_fermi_level_percent": {"Ta 5d": 38, "Sn 5p": 22, "Nb 4d": 14, "Se 4p": 14, "Sn 5s": 7, "the rest": 4}, "states_at_the_fermi_level_per_eV_per_atom_of_its_element": {"Sn 5s": 0.085, "Sn 5p": 0.27, "Ta 5d": 0.92, "Nb 4d": 0.35, "Se 4p": 0.087}}, "ground_state": {"method": "r²SCAN", "program": "our DFT code", "energy_above_hull_meV_per_atom": 26, "magnetic_order": "none"}, "notes_on_the_results": {"notes": ["Part of Sn 5p lies far down, among the s bands, which pull its lower mark down to −8.6 eV, so that isn't given as a value.", "Part of Ta 5d lies far down, among the s bands, which pull its lower mark down to −8.7 eV, so that isn't given as a value.", "Part of Nb 4d lies far down, among the s bands, which pull its lower mark down to −8.1 eV, so that isn't given as a value.", "Within 1.5 eV of the Fermi level the density of states, per eV and atom and averaged over about 0.1 eV, is highest (0.71) at −0.60 eV. It stays above half of that from −0.88 to −0.03 eV. Within 1.5 eV of the Fermi level it is lowest (0.14) at +0.60 eV."]}, "run_times": {"this_property": ["Our DFT code, r²SCAN single point with density of states (8 atoms, 432 k-points, 1,936-point k-mesh for the density of states): 25 s on 16 vCPUs (AMD EPYC)."]}}